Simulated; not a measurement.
{"formula": "Pd3S", "space_group": "Cmcm", "property": "dilute substitutional solute", "of": {"solute": "Cu"}, "method": {"name": "r²SCAN supercell, relaxed in a fixed cell and corrected for its strain", "program": "dft", "known_error": "In pure non-magnetic metals, plain r²SCAN missed 22 measured heats of solution by 0.13 eV on average and up to 0.5, 32 changes of volume by 0.6 Å³ and up to 3.8, with transition metals' the worst, and 18 bindings with a vacancy by 0.07 eV and up to 0.2, and all three heats at saturation were 0.3 to 0.7 eV too high; no compound was checked."}, "notes": ["One atom of Cu took the place of one of Pd or S in a supercell of 64 atoms that repeats every 10.7 Å, and the atoms were relaxed in the fixed cell. Each of three unlike sites was calculated.", "An element's sites are numbered in the order in which the structure lists them."], "caution": "Some of these results are doubtful; see the notes after them.", "structure": {"cell": {"a": 7.357, "b": 5.353, "c": 6.41}, "sites": [["Pd", "4a", 0, 0, 0], ["Pd", "8g", 0.1942, 0.3451, 0.25], ["S", "4c", 0, 0.6918, 0.25]], "relaxed_in": "r²SCAN", "starting_structure": "a calculated one from the Materials Project"}, "values": {"replaces": "Pd", "site": ["Pd", "8g", 0.1942, 0.3451, 0.25], "heat_of_solution_from_its_element_eV": 0.13, "chemical_potential_of_the_replaced_atom_for_that_heat_from_its_element_eV": -0.06, "heat_of_solution_at_saturation_eV": 0.32, "change_of_volume_Å3_per_solute_atom": -2.3}, "ground_state": {"method": "r²SCAN", "program": "dft", "energy_above_hull_meV_per_atom": 0, "magnetic_order": "none"}, "notes_on_the_results": {"notes": ["Its heat of solution on Pd2 is 0.13 eV, counted from fcc Cu (space group Fm-3m). That is for the growth of the host that favours the solute most, with a chemical potential, counted from the element at 0 K, of −0.06 eV for Pd, in equilibrium with solid Pd₁₆S₇ from the Materials Project. The heat would be 0.28 eV on Pd1 and 1.57 eV on S, in the growth that favours each. So those differences needn't be site preferences. The Cu prefers the site of Pd2 to that of S by 1.60 eV where the host is grown poorest in Pd, and the site of Pd2 to that of S by 1.39 eV where it is poorest in S. At saturation the heat on Pd2 is 0.32 eV, with chemical potentials, counted from the elements at 0 K, of −0.18 eV for Cu and −0.06 eV for Pd, in equilibrium with solid Pd₁₆S₇ from the Materials Project and solid PdCu from the Materials Project. The higher the heat at saturation, the less dissolves.", "With the Cu on Pd2, relaxing moves the nearest atoms: 2 S by under 0.01 Å on average; 2 Pd by 0.05 Å inwards. The Cu stays on the site, and as nearest neighbours has 2 S at 2.33 to 2.41 Å and 4 Pd at 2.73 to 2.78 Å. By the cell's stress and the host's bulk modulus, each atom of Cu would shrink the crystal by 2.3 Å³, or 15% of a mean atom's volume. The Cu has next to no moment.", "On Pd1 the Cu would change the volume by −2.8 Å³, and has 2 S at 2.25 Å. On S it would change the volume by −3.5 Å³, ends 1.15 Å off the site, and has 7 Pd at 2.43 to 2.69 Å and 1 S at 2.65 Å.", "No site between the atoms was calculated. Each cell was relaxed again after the Cu had been pushed 0.3 Å off its place, so that no symmetry could hold it. That lowered the cell's energy by 0.07 eV for the lone Cu on S, and the results above are for that form. A lower form may still have been missed. Zero-point motion and the entropy of vibrations are left out."]}, "run_times": {"this_property": ["Choice of a supercell: 2 s on 16 vCPUs (AMD EPYC).", "r²SCAN single point (8 atoms, 1,152 k-points): 7 s on 16 vCPUs (AMD EPYC).", "r²SCAN single point, 11 runs: from 11 s (8 atoms, 1,152 k-points) to 6.8 min (64 atoms, 144 k-points) on 16 vCPUs (AMD EPYC), summing to 29 min.", "r²SCAN relaxation in a fixed cell, 10 runs (64 atoms, 3×3×3 k-mesh): from 39 s (4 steps) to 4.6 min (12 steps) on 16 vCPUs (AMD EPYC), summing to 19 min.", "Together these used 13 vCPU-hours.", "Its runs, timed or not, include those on the perfect crystal, but not any shared ones behind its elements' energies and its competing phases."]}}